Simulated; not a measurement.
{"formula": "Cu6Au", "space_group": "R-3m", "property": "optical response and colour of a metal", "method": {"name": "r²SCAN", "program": "dft", "known_error": "In our tests on 21 metals, its reflectance near 633 nm missed the measured one by 4 percentage points in the median, but by 19 to 28 in copper, TiN and AuAl₂, and in an earlier test by 38 in VN."}, "notes": ["The spectrum is that of independent particles, without local fields or spin–orbit coupling. The free electrons' damping isn't calculated, but taken as 0.1 eV. The transitions between bands are smeared by 0.1 eV, and their lifetimes, which would smooth peaks and dips, are left out.", "A reflectance is a flat surface's at normal incidence, and the colour is that of its mirror reflection in daylight. They and ε are means over polarisations. The film is free-standing and has that mean ε, and the sunlight is AM1.5G. The sphere is far smaller than the wavelength, and a value for a range is a mean over photon energy.", "r²SCAN puts the filled d bands of Cu too high, so any transitions from them begin too low, in a true metal by some tenths of an eV.", "The lowest plasmon is taken as the first energy at which ε₁ rises through zero with an ε₂ under 2, or under 5 if that zero is sharp."], "structure": {"cell": {"a": 4.111, "c": 17.85}, "sites": [["Cu", "6c", 0, 0, 0.1448], ["Cu", "6c", 0, 0, 0.2794], ["Cu", "6c", 0, 0, 0.4302], ["Au", "3a", 0, 0, 0]], "relaxed_in": "r²SCAN", "starting_structure": "a calculated one from the Alexandria database"}, "values": {"unscreened_plasma_energy_of_free_electrons_eV": 8.35, "polarisation_of_plasmon_and_onset": "none, as they are those of the mean ε", "lowest_plasmon_eV": null, "interband_onset_eV": null, "reflectance_percent": {"450 nm": 61, "550 nm": 69, "633 nm": 75, "650 nm": 78}, "permittivity_at_633_nm": {"ε1": -12, "ε2": 7.6}, "interband_ε2": {"0.5 eV": 38, "0.75 eV": 9.8, "1 eV": 4.0, "1.25 eV": 2.1, "1.5 eV": 2.7, "2 eV": 7.0, "3 eV": 5.8, "5 eV": 5.9}, "plasmonic_quality_−ε1/ε2_at_633_nm": 1.6, "colour_CIELAB": {"L*": 87, "a*": 1, "b*": 7, "C*": 7}, "sunlight_absorbed_by_an_opaque_piece_percent": 19, "daylight_through_a_10_nm_film_percent": 40, "width_of_hyperbolic_range_eV": 0.0, "absorption_of_a_small_sphere_in_water_um2_per_um3": {"400 to 700 nm": 28, "700 to 1350 nm": 1.4}, "mean_interband_ε2_from_800_to_2500_nm": 7.7}, "ground_state": {"method": "r²SCAN", "program": "dft", "energy_above_hull_meV_per_atom": 49, "magnetic_order": "none"}, "notes_on_the_results": {"notes": ["The free electrons' plasma energy is 8.35 eV (8.4 across c and 8.3 along c). The mean ε₁ first rises through zero at 4.30 eV, but with an ε₂ of 4.5 that is too damped to count as a plasmon. With such a loss a zero counts only if its width is under a fifth of its energy, and this one's width is 1.80 eV. The mean ε has no plasmon up to 23 eV.", "Up to 8 eV, the mean ε₂ of the transitions between bands has local peaks of 7.7 at 2.2 eV and 6.6 at 4.8 eV. It is already over 1 at 0.3 eV, the lowest energy that is looked at, so no onset is given.", "Between 0.5 and 5 eV, a small sphere of it in water absorbs with its most prominent peak at 3.88 eV, where its cross-section for each volume is 76 μm² per μm³ and ε is −1.7 + 4.8i for the polarisation that absorbs most. The sphere's plasmon needs ε₁ near −3.5 and a small ε₂.", "From 4.24 eV to 4.35 eV, ε₁ is negative for one polarisation and positive for another, and that is the widest of several such stretches. But to count as hyperbolic it has to be larger in size than ε₂ in both, and no such range is 0.05 eV wide. Within that stretch it comes nearest at 4.28 eV, where ε is −0.31 + 4.6i across c and 0.29 + 4.3i along c."]}, "run_times": {"this_property": ["r²SCAN single point with independent-particle optics (7 atoms, 864 k-points, 97 bands, k·p interpolation between the k-points): 86 s on 4 vCPUs (AMD EPYC)."]}}